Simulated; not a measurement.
{"formula": "Mg3Ga2Se6", "space_group": "R3", "property": "lattice thermal conductivity", "of": {"temperature_K": 600}, "method": {"name": "the phonons' Boltzmann equation with three-phonon, four-phonon and isotope scattering, and wave-like tunnelling between branches, on forces from r²SCAN+rVV10", "program": "The DFT code, phono3py 4.13 and FourPhonon 1.3, with our own scripts for the force constants", "known_error": "In our test of r²SCAN near 300 K on 44 crystals that are bonded in three dimensions, it lay typically 13% above single crystals' measured values and 50% above polycrystals', and one in ten was off by a factor of 2."}, "notes": ["The crystal is taken as perfectly ordered, and any mixing of its elements on one kind of site, as in a solid solution, would usually lower the conductivity, and greatly if their masses differ widely.", "The conductivity is a mean over directions, for the perfect lattice as it is at 0 K, whether or not that survives to this temperature.", "The force constants were fitted to the forces in 128 randomly displaced supercells, with Born charges found by perturbation theory with r²SCAN.", "The strongest bonds set the cubic forces' share, which says little of a loosely held atom.", "The carriers' medians are weighted by the heat that each mode carries, and that of the free path needn't be the product of the other two. These medians follow whichever modes still carry the heat, so more scattering can raise them.", "Branches are counted from the lowest at each wavevector.", "The phonons' mesh has 729 wavevectors, and a listed mode's share of the heat is that of all its equivalent wavevectors together. The modes nearest Γ also stand for the longer waves that the mesh misses, so their shares, and those of the lowest frequencies, depend on the mesh.", "Tunnelling between branches is in the conductivity, and is left out of the shares of the heat and of the medians.", "An element's sites are numbered in the order in which the structure lists them.", "Wavevectors q are in the reciprocal axes of the conventional cell.", "The remaining notes are on the crystal's structure and ground state.", "The gap in r²SCAN+rVV10 is typically 20 to 30% too narrow, by our tests."], "values": {"conductivity_W_per_m_K": 2.0, "conductivity_by_axis_W_per_m_K": {"a": 2.0, "b": 2.0, "c": 2.2}, "isotopically_pure_conductivity_W_per_m_K": 2.1, "conductivity_in_100_nm_grains_W_per_m_K": 1.4, "conductivity_by_axis_within_one_100_nm_grain_W_per_m_K": {"a": 1.4, "b": 1.4, "c": 1.5}, "frequency_below_which_heat_is_carried_in_100_nm_grains_cm-1": {"50%": 40, "90%": 104}, "percent_of_heat_by_the_lowest_three_branches_in_100_nm_grains": 73, "lattice_thermal_diffusivity_mm2_per_s": 1.3, "isochoric_heat_capacity_MJ_per_m3_K": 1.56, "heat_carriers": {"median_free_path_nm": 38, "median_speed_km_per_s": 1.8, "median_lifetime_ps": 19, "percent_of_heat_capacity_that_carries_half_the_heat": 0.78}, "frequency_below_which_heat_is_carried_cm-1": {"50%": 31, "90%": 88}, "percent_of_heat_by_frequency_cm-1": {"0 to 20": 23, "20 to 40": 42, "40 to 60": 18, "60 to 80": 5, "80 to 100": 5, "100 to 120": 3, "120 to 140": 1, "over 140": 4}, "percent_of_heat_by_branch": {"1": 29, "2": 34, "3": 18, "4": 2, "5": 1, "6": 1, "7 to 33": 14}, "modes_that_carry_the_most_heat": [{"branch": 2, "at": "q = (1/9, 0, 0)", "equivalent_wavevectors": 6, "frequency_cm-1": 13, "speed_km_per_s": 2.1, "lifetime_ps": 90, "percent_of_heat": 4.6}, {"branch": 3, "at": "q = (1/9, 0, 0)", "equivalent_wavevectors": 6, "frequency_cm-1": 22, "speed_km_per_s": 3.4, "lifetime_ps": 34, "percent_of_heat": 4.5}, {"branch": 1, "at": "q = (1/9, 0, 0)", "equivalent_wavevectors": 6, "frequency_cm-1": 12, "speed_km_per_s": 1.9, "lifetime_ps": 94, "percent_of_heat": 4.2}, {"branch": 2, "at": "q = (1/9, 0, 1/3)", "equivalent_wavevectors": 6, "frequency_cm-1": 19, "speed_km_per_s": 2.3, "lifetime_ps": 58, "percent_of_heat": 2.9}, {"branch": 2, "at": "q = (0, 1/9, 1/3)", "equivalent_wavevectors": 6, "frequency_cm-1": 19, "speed_km_per_s": 2.3, "lifetime_ps": 56, "percent_of_heat": 2.9}, {"branch": 3, "at": "q = (1/9, 0, 1/3)", "equivalent_wavevectors": 6, "frequency_cm-1": 31, "speed_km_per_s": 3.5, "lifetime_ps": 19, "percent_of_heat": 2.3}, {"branch": 3, "at": "q = (0, 1/9, 1/3)", "equivalent_wavevectors": 6, "frequency_cm-1": 31, "speed_km_per_s": 3.5, "lifetime_ps": 18, "percent_of_heat": 2.3}, {"branch": 3, "at": "q = (0, 0, 1/3)", "equivalent_wavevectors": 2, "frequency_cm-1": 25, "speed_km_per_s": 4.4, "lifetime_ps": 30, "percent_of_heat": 2.3}], "heat_capacity_weighted_anharmonic_linewidth_percent_of_frequency": 3.3, "that_linewidth_without_four_phonon_scattering_percent": 2.1, "cubic_forces_at_classical_thermal_displacements_percent_of_harmonic": 28, "four_phonon_percent_of_heat_carrying_phonons_scattering": 15, "tunnelling_percent_of_conductivity": 8}, "structure": {"cell": {"a": 7.1, "c": 19.692}, "sites": [["Mg", "9b", 0.0051, 0.3132, 0], ["Ga", "3a", 0, 0, 0.1685], ["Ga", "3a", 0, 0, 0.5043], ["Se", "3a", 0, 0, 0.2913], ["Se", "3a", 0, 0, 0.628], ["Se", "3a", 0, 0, 0.9449], ["Se", "9b", 0.0167, 0.3346, 0.1316]], "relaxed_in": "r²SCAN+rVV10", "starting_structure": "a calculated one, made by putting other elements into a structure from the Materials Project or the Crystallography Open Database and relaxing it with the learned potential PET-OMat"}, "ground_state": {"method": "r²SCAN+rVV10", "program": "dft", "energy_above_hull_meV_per_atom": 55, "magnetic_order": "none"}, "notes_on_the_results": {"notes": ["The conductivity would be 17% higher without four-phonon scattering, and 1% lower in the relaxation-time approximation.", "Our own correction for the longest sound waves, which phono3py's mesh samples poorly, gives 13% of the conductivity.", "The grains' walls are taken to scatter every phonon. The conductivity in grains includes 0.17 W/(m K) of tunnelling, which was calculated again with the walls' scattering added to the modes' widths. The values by axis within one grain include tunnelling.", "Tunnelling isn't calculated again for the mean values without four-phonon scattering and with one isotope of each element, but is held at 0.17 W/(m K).", "By the fitted force constants, the lowest optical mode at Γ is 54 cm⁻¹, moving the atoms mostly perpendicular to c, with 71% of its kinetic energy on Se (32% on Se4 and 25% on Se3), 15% on Ga and 14% on Mg; and the lowest mode of the waves that double the cell, at q = (0, 0, 3/2), is 37 cm⁻¹, moving the atoms mostly perpendicular to c, with 67% of its kinetic energy on Se (44% on Se4) and 27% on Ga (14% on Ga2 and 13% on Ga1). Under 40 cm⁻¹ the fit can be off by tens of cm⁻¹, and can hide a weak instability. A mode can be low because its atoms are heavy, so these shares needn't show which atom is held most loosely.", "A separate calculation of its harmonic spectrum, by frozen waves, found no imaginary mode at its own wavevectors."]}, "run_times": {"this_property": ["Drawing of randomly displaced supercells: 1 s on 4 vCPUs (AMD EPYC).", "r²SCAN+rVV10 single point, 132 runs: from 7 s (33 atoms, 12 k-points) to 30 s (55 atoms, 12 k-points) on 16 vCPUs, summing to 38 min.", "r²SCAN DFPT permittivity and Born charges with their ground state (11 atoms, 4×4×4 k-mesh, further k-points of its own for the field's response): 25 s on 16 vCPUs (AMD EPYC).", "phono3py and FourPhonon, phonon Boltzmann transport with three-phonon scattering and randomly sampled four-phonon processes, after a fit of force constants to given forces (11 atoms, 729 three-phonon q-points): 4.0 min on 16 vCPUs (Intel Xeon).", "Together these used 11 vCPU-hours."]}}